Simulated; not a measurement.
{"formula": "Ba2Zn3As2O2", "space_group": "I4/mmm", "property": "Seebeck coefficient against doping and temperature", "of": {"carriers": "holes"}, "method": {"name": "Boltzmann equation at a constant relaxation time, on r²SCAN's bands with spin–orbit coupling", "program": "The DFT code and BoltzTraP2 26.3.1", "known_error": "In our tests on 18 doped crystals with gaps under 1 eV in r²SCAN, it missed 76 measured coefficients by 24 μV/K in the median, and nine in ten by under 100. Our checks add no k-points between the lines that a note describes, so a value can occasionally be off by several times what they show, above all where many bands cross near an edge, as in a supercell."}, "notes": ["The undoped values hang on the gap, and the coefficient above all on the assumption that electrons and holes have the same relaxation time. At 300 K they hold only for a perfect crystal, since a real one's defects can outnumber so few carriers.", "Each mass is that of one parabolic band with as many holes and the same conductivity or Seebeck coefficient. Those are of the holes alone, and count the undoped crystal's own among them.", "While one sign of carrier conducts, the coefficient depends on how the relaxation time changes with energy, and not on its length. The second set of values has scattering in proportion to the density of states, which in doped crystals missed measurements by more, nearly always falling short, and sometimes had the wrong sign.", "Doping only moves the Fermi level in the static crystal's bands, which is crude at 10²¹ per cm³. Phonon drag and polarons are left out, and whether the crystal can be so doped or so heated isn't calculated.", "The remaining notes are on the crystal's structure and ground state.", "The gap of an oxide of Zn, Cd, In or tetravalent Sn in r²SCAN is often half the real one."], "caution": "Some of these results are doubtful; see the notes after them.", "structure": {"cell": {"a": 4.168, "c": 19.912}, "sites": [["Ba", "4e", 0, 0, 0.4113], ["Zn", "2a", 0, 0, 0], ["Zn", "4d", 0, 0.5, 0.25], ["As", "4e", 0, 0, 0.1752], ["O", "4c", 0, 0.5, 0]], "relaxed_in": "r²SCAN", "starting_structure": "a calculated one from the Materials Project"}, "values": {"net_doping_per_cm3": [1e+18, 1e+19, 1e+20, 1e+21], "seebeck_coefficient_microvolt_per_K": {"300 K": [425, 241, 113, 42], "600 K": [504, 372, 201, 75], "900 K": [-73, 367, 258, 101]}, "seebeck_coefficient_with_scattering_by_density_of_states_microvolt_per_K": {"300 K": [334, 150, 41, 32], "600 K": [334, 264, 110, 55], "900 K": [-281, 165, 169, 73]}, "seebeck_coefficient_by_axis_microvolt_per_K": {"a": {"300 K": [426, 242, 115, 42], "600 K": [510, 374, 202, 75], "900 K": [-52, 374, 260, 101]}, "c": {"300 K": [398, 209, 61, -8], "600 K": [354, 302, 127, 17], "900 K": [-375, 119, 173, 57]}}, "conductivity_over_relaxation_time_1e18_per_ohm_m_s": {"300 K": [0.061, 0.58, 4.5, 36], "600 K": [0.049, 0.45, 4.1, 36], "900 K": [0.24, 0.45, 3.9, 35]}, "conductivity_over_relaxation_time_by_axis_1e18_per_ohm_m_s": {"a": {"300 K": [0.087, 0.82, 6.5, 54], "600 K": [0.071, 0.66, 6.0, 53], "900 K": [0.33, 0.66, 5.7, 52]}, "c": {"300 K": [0.009, 0.082, 0.43, 0.86], "600 K": [0.0053, 0.044, 0.31, 0.85], "900 K": [0.047, 0.038, 0.23, 0.85]}}, "undoped_seebeck_coefficient_microvolt_per_K": {"300 K": -344, "600 K": -247, "900 K": -183}, "undoped_seebeck_coefficient_with_scattering_by_density_of_states_microvolt_per_K": {"300 K": -585, "600 K": -409, "900 K": -319}, "undoped_seebeck_coefficient_by_axis_microvolt_per_K": {"a": {"300 K": -329, "600 K": -229, "900 K": -164}, "c": {"300 K": -565, "600 K": -483, "900 K": -406}}, "undoped_conductivity_over_relaxation_time_1e18_per_ohm_m_s": {"300 K": 3.4e-05, "600 K": 0.022, "900 K": 0.26}, "undoped_conductivity_over_relaxation_time_by_axis_1e18_per_ohm_m_s": {"a": {"300 K": 4.8e-05, "600 K": 0.031, "900 K": 0.36}, "c": {"300 K": 6.6e-06, "600 K": 0.0049, "900 K": 0.059}}, "undoped_carriers_of_each_sign_per_cm3": {"300 K": 180000000000000.0, "600 K": 1.4e+17, "900 K": 1.7e+18}, "fermi_level_below_the_valence_band_top_eV": {"300 K": [-0.06, 0.01, 0.1, 0.32], "600 K": [-0.19, -0.07, 0.07, 0.32], "900 K": [-0.29, -0.18, 0.01, 0.31]}, "conductivity_mass_in_electron_masses": {"300 K": [0.46, 0.49, 0.63, 0.78], "600 K": [0.61, 0.62, 0.68, 0.79], "900 K": [0.69, 0.69, 0.72, 0.8]}, "seebeck_mass_in_electron_masses": {"300 K": [0.59, 0.63, 0.9, 1.4], "600 K": [0.88, 0.9, 1.0, 1.3], "900 K": [1.1, 1.1, 1.1, 1.2]}, "highest_power_factor_over_relaxation_time_1e10_W_per_m_K2_s": {"300 K": 7.2, "600 K": 23, "900 K": 39}, "doping_at_that_power_factor_per_cm3": {"300 K": 6e+20, "600 K": 5e+20, "900 K": 6e+20}, "seebeck_coefficient_at_that_power_factor_microvolt_per_K": {"300 K": 56, "600 K": 107, "900 K": 138}, "with_a_coefficient_of_at_least_100_microvolt_per_K": {"highest_power_factor_over_relaxation_time_1e10_W_per_m_K2_s": {"300 K": 5.9}, "doping_at_that_power_factor_per_cm3": {"300 K": 1e+20}, "seebeck_coefficient_at_that_power_factor_microvolt_per_K": {"300 K": 101}}, "gap_of_these_bands_eV": 0.55}, "ground_state": {"method": "r²SCAN", "program": "dft", "energy_above_hull_meV_per_atom": 6, "magnetic_order": "none"}, "notes_on_the_results": {"notes": ["The undoped crystal's own electrons and holes change the coefficient by 10 μV/K or more up to 10¹⁸ per cm³ at 600 K and up to 10¹⁹ at 900 K, and the second set's often at heavier doping and lower temperature too. Those values, of which some even have their sign reversed, hang on the gap, and on giving electrons and holes the same relaxation time. r²SCAN usually makes a gap too narrow. HSE06 gives these bands a gap of 0.96 eV.", "The bands have a gap of 0.55 eV, against a gap of 0.65 eV without spin–orbit coupling.", "Within 0.3 eV of their top, the valence bands have maxima at Γ (one valley) and at Γ (one valley, 0.19 eV lower).", "The sums count the calculated bands' states within 1.2 eV of the band edges, with BoltzTraP2's limit on the Fermi function's argument (fd._FD_XMAX) set to 60. For the second set, our script finds the mean squared velocity at each energy in bins of 0.005 meV, on up to eight randomly shifted k-meshes.", "BoltzTraP2 interpolated the bands from 239 k-points that symmetry leaves distinct, and misses further points near the edges by about 1 meV. The crystal's lattice planes lie up to 10.0 Å apart, so each k-point near a band edge was put on a line of 12 across the zone, at right angles to those planes. As a check, the sums were repeated with lines of half as many, and with a Fourier series that is smoother from one line to the next, each time with other random shifts. That changes the given tables of Seebeck coefficients and conductivities by 4% or less, with a coefficient's size taken as at least 86 μV/K and at most 500.", "The values without an axis are for grains of all orientations side by side. It can conduct under 5% as well along c as it does at best, so the coefficient there is of little use, and a few carriers of the other sign can set it.", "The highest power factor is sought among the dopings of 10¹⁷ to 10²¹ per cm³ that give the coefficient the carriers' own sign, and leave the Fermi level within 0.5 eV of the gap. At 300 K its coefficient is under 100 μV/K in size, so the carriers' own conduction of heat would leave a poor thermoelectric."]}, "run_times": {"this_property": ["r²SCAN+SOC single point with band energies, 4 runs (9 atoms, 100 k-points): from 9 s (bands at 18 k-points) to 16 s (bands at 58 k-points) on 16 vCPUs (AMD EPYC), summing to 51 s.", "r²SCAN+SOC single point with band energies (9 atoms, 100 k-points, bands at 100 k-points): 2.1 min on 4 vCPUs (Intel Xeon).", "BoltzTraP2, band interpolation and Boltzmann transport, 3 runs (9 atoms, 5 bands): from 16 s to 24 s (both of those: 239 irreducible k-points) on 4 vCPUs (AMD EPYC), summing to 62 s.", "BoltzTraP2, band interpolation and search for valleys (9 atoms, 5 bands, 145 irreducible k-points): 7 s on 4 vCPUs (AMD EPYC).", "Together these used 27 vCPU-minutes."]}}